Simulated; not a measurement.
{"film": "amorphous In–Ga oxide (In:Ga = 1:2)", "defect": "an oxygen vacancy", "method": "Plane-wave PAW DFT in VASP 6.6.1, with the potentials In_d, Ga_d_GW, Zn, O and H, at 450 eV, in a periodic amorphous cell of about 72 metal atoms, made self-consistent at the one k-point (¼, ¼, ¼). Each run begins with a rough one in PBEsol, which in a charged cell gives a BRMIX warning, as it starts from neutral atoms. Every run is a single point at a structure that r²SCAN relaxed in our DFT code, in a cell that a learned potential had quenched. A defect's structure is a minimum from a search about one site. It needn't be the lowest there, nor its charge the stable one. The cell has one defect for about 100 O, and a uniform background cancels any charge. Its O are matched to the perfect film's by the least movement, which also names any vacant site, and a distance from the defect is from the nearest of that site and its H. r²SCAN and LAK are meta-GGAs, and HSE06 is a screened hybrid. A quadrupole coupling, as NMR sees it, is C_Q = eQV_zz/h, where V_zz is the largest principal value in size of the electric field gradient at the nucleus, with the atoms at rest and no spin. η is that tensor's asymmetry, from 0 to 1, and near 1 the sign of C_Q means little. Q is 2.85783 for ²H, −25.58 for ¹⁷O, 772 for ¹¹⁵In, 107 for ⁷¹Ga and 122 for ⁶⁷Zn, in mb (Pyykkö, Mol. Phys. 116, 1328, 2018), the last good to 8%. The cores are frozen, so their polarisation is left out. The atoms described are any H, any hydroxyl's O, the nearest metal to any H on metal and, where electrons are trapped, the nearby metal or pair of metals whose spheres gain most s electrons in r²SCAN. Beside an H, those must also match the metals that hold the electrons in our DFT code. If that leaves no O or no metal, the most changed one is added, which is that within 4 Å whose 1s level the defect moves most, up or down. In, Ga and Zn count as bonded to O within 2.65, 2.35 and 2.5 Å, and to H within 2.45, 2.2 and 2.25, and H to O within 1.3.", "film's_making": "The film is modelled by 8 cubic, periodic and stoichiometric cells of 180 atoms, with no surface and no hydrogen of their own. A learned potential cooled each from a melt, at 10 K/ps from 1,900 to 700 K, at no pressure. r²SCAN relaxed the cells to zero pressure, though a cube keeps a shear stress of about 1 GPa, and aged them: it put a vacancy (neutral, and +2) or a proton at each O, or a hydride beside each metal atom, relaxed, undid that and relaxed again, and kept any form that was over 0.04 eV lower with no O–O or metal–metal bond. A wider search can still find lower ones. A sputtered or ALD film isn't made so, and its structure may differ.", "known_errors": "Against PySCF's r²SCAN with all electrons in 11 small molecules, the gradients at In, Ga and Zn were on average 10 to 12% too small with the usual potentials, and 2 to 4% with semicore ones, which free the next s and p shells. With either they were about 4% too small at O, and 3% too large at H. In four cells of amorphous InGaZnO₄, semicore potentials raised In's by 10%, Ga's by 9% and Zn's by 4%. No value here is corrected for that. In five defects' cells with the usual potentials, a cutoff of 600 eV or four k-points moved an element's in r²SCAN by under 1% on average. No larger cell was tried, and no second code has repeated a film.", "lab_check": "Against seven measured couplings of Zn, Ga and O in crystalline oxides and hydroxides, r²SCAN's median miss was 20%, which misses our bar of 15%, LAK's 20% and HSE06's 18%. r²SCAN's were 20 to 26% too small at three Ga, 43% at the one Zn, and up to 17% too large at three O. With semicore potentials, which we tried afterwards, its median miss was 18%. We found none at In or H, or in a film.", "series": "Quadrupole couplings: oxygen vacancies in amorphous In–Ga oxide (In:Ga = 1:2)", "cell": {"name": "cell 8, site 95", "atoms_with_no_defect": "In24 Ga48 O108", "side_Å": 13.18, "film's_density_g/cm³": 5.82}, "charge": "+2", "metals_about_the_vacant_site_in_the_perfect_film": "InGa3", "atoms_within_4_Å_of_the_defect_or_described_below,_by_their_numbers_in_this_cell,_xyz_in_Å": "the vacant site: 0.00 0.00 0.00; O 124: 0.26 0.42 1.51; Ga 62: -1.02 -0.89 1.17; Ga 41: 0.16 2.10 0.85; O 166: -2.48 -0.15 0.23; O 162: -1.17 -2.51 0.17; O 106: 1.47 -2.20 0.91; In 9: -2.15 1.17 -1.45; O 95: 1.49 2.44 -0.39; O 176: -1.31 2.65 -0.26; O 149: -0.24 1.21 -2.79; Ga 39: 2.75 -1.54 -0.24; O 87: 3.15 -0.02 0.73; O 109: 2.46 -1.17 -2.01; Ga 35: 0.45 -3.45 0.05; O 82: -1.46 -1.24 2.92; In 17: 2.32 -0.51 2.58; In 12: 0.59 3.16 -2.20; In 19: 1.34 -0.15 -3.72", "nuclei": [{"nucleus": "¹⁷O of atom 106", "is": "the most changed O within 4 Å", "neighbours_(and_how_many_O_each_metal_has)": "Ga at 1.83 Å (4 O), Ga at 1.85 Å (4 O), In at 2.53 Å (6 O)", "from_the_defect_Å": 2.79, "in_the_perfect_film": "Ga at 1.85 Å (4 O), Ga at 1.89 Å (4 O), In at 2.45 Å (5 O)", "moved_from_there_Å": 0.31, "in_the_perfect_film_in_r²SCAN": {"C_Q_MHz": 4.44, "η": 0.52}, "C_Q_MHz": {"r²SCAN": 5.0, "LAK": 4.65, "HSE06": 5.22}, "η": {"r²SCAN": 0.39, "LAK": 0.37, "HSE06": 0.4}}, {"nucleus": "¹¹⁵In of atom 19", "is": "the most changed metal within 4 Å", "neighbours": "O at 2.02, 2.07, 2.28, 2.28, 2.32 and 2.56 Å; nearest metal In at 3.07 Å", "from_the_defect_Å": 3.96, "in_the_perfect_film": "O at 2.05, 2.09, 2.18, 2.22, 2.29 and 2.40 Å; nearest metal In at 3.06 Å", "moved_from_there_Å": 0.06, "in_the_perfect_film_in_r²SCAN": {"C_Q_MHz": -295, "η": 0.73}, "C_Q_MHz": {"r²SCAN": -415, "LAK": -412, "HSE06": -438}, "η": {"r²SCAN": 0.2, "LAK": 0.2, "HSE06": 0.2}}], "other_atoms_within_4_Å": {"columns": "the atom (and its neighbours), its distance from the defect in Å, C_Q in MHz in the perfect film in r²SCAN, the same here in r²SCAN, LAK and HSE06, and η here in r²SCAN", "rows": ["O 124 (InGa2, was In2Ga) 1.58 5.27 6.46 6.08 6.67 0.61", "Ga 62 (4 O) 1.79 -12.1 17.0 17.1 17.6 0.62", "Ga 41 (4 O, was 5 O) 2.27 -27.0 23.9 24.0 -24.7 0.97", "O 166 (InGa2) 2.50 2.89 4.21 3.94 4.39 0.46", "O 162 (InGa2) 2.77 5.49 5.84 5.40 6.12 0.33", "In 9 (6 O) 2.84 310 317 313 330 0.81", "O 95 (In2Ga2) 2.89 2.98 3.19 2.91 3.37 0.11", "O 176 (InGa2) 2.97 4.23 3.87 3.61 4.05 0.85", "O 149 (In4) 3.05 4.69 4.12 3.72 4.44 0.07", "Ga 39 (4 O) 3.16 -14.8 21.8 21.8 22.7 0.47", "O 87 (In2Ga) 3.24 5.19 6.27 5.79 6.51 0.40", "O 109 (InGa2) 3.39 6.26 6.55 6.18 6.77 0.25", "Ga 35 (4 O) 3.48 -9.2 -12.7 -12.6 -13.3 0.27", "O 82 (InGa2) 3.49 5.59 4.21 3.97 4.38 0.57", "In 17 (6 O, was 5 O) 3.51 173 -354 -351 -374 0.27", "In 12 (5 O) 3.90 151 -173 -170 -181 0.94"]}, "run_times": ["r²SCAN ground state, with core levels and field gradients, in VASP, 2 runs (179 to 180 atoms): 716 to 852 s each on 16 vCPUs (AMD EPYC, Intel Xeon).", "LAK ground state, with core levels and field gradients, in VASP (179 atoms): 874 s on 16 vCPUs (Intel Xeon).", "HSE06 ground state, with core levels and field gradients, in VASP (179 atoms): 4,653 s on 16 vCPUs (AMD EPYC)."]}